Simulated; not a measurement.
{"formula": "PbLaPaO2", "space_group": "I4mm", "property": "Bader charges", "method": {"name": "r²SCAN, with Bader's analysis of the density", "program": "our DFT code", "known_error": "In our tests on over 100 crystals, our DFT code's and VASP's mean charges of an element differed by 0.01 e in the median, and by about 0.3 e at most, in perchlorates, where our DFT code's match a calculation with all the electrons."}, "notes": ["A Bader charge is not an oxidation state: in a salt it's usually smaller, and in an alloy it also counts how the atoms share the space.", "Our own script averages the atoms' charges, and gives any maximum of the density on a bond between two like atoms of a non-metal or metalloid to those atoms.", "Electrons between the atoms, as in an electride, count as an atom's unless the density has a maximum there.", "The values leave out spin–orbit coupling.", "The remaining notes are on the crystal's structure and ground state.", "Few compounds of Pa have been made, so a missing competing phase is likelier than usual.", "A partly filled 5f shell has several states in r²SCAN, and a calculation can end in one that is up to 0.1 eV per atom above the lowest, with another gap and another ranking of the magnetic orders. In our tests, r²SCAN's volumes for metals with moments on uranium, plutonium or americium ran from 6% too small to 15% too large.", "The ground state's moments on protactinium are the spins alone, without the orbital moments that spin–orbit coupling brings. The real moments on protactinium, and their order, may be quite different, and in many such metals they vanish.", "DFT can miss strong correlation in the 5f bands of protactinium, so the real states at the Fermi level may be quite different.", "Without a U, r²SCAN can turn an insulating oxide or halide with moments into a metal.", "r²SCAN can give a metal moments that are too large, or that the real one lacks, and can choose the wrong order."], "structure": {"cell": {"a": 3.961, "c": 13.572}, "sites": [["Pb", "2a", 0, 0, 0], ["La", "2a", 0, 0, 0.3434], ["Pa", "2a", 0, 0, 0.6542], ["O", "4b", 0, 0.5, 0.2349]], "relaxed_in": "r²SCAN", "starting_structure": "a guess, made by putting other elements into another crystal's structure, and relaxing or resizing it with learned potentials"}, "values": {"mean_charges_e": {"Pb": -1.38, "La": 1.82, "Pa": 2.25, "O": -1.34}, "mean_basin_volumes_Å3": {"Pb": 39.9, "La": 21.1, "Pa": 20.6, "O": 12.4}}, "ground_state": {"method": "r²SCAN", "program": "our DFT code", "energy_above_hull_meV_per_atom": 0, "magnetic_order": "ferromagnetic"}, "notes_on_the_results": {"notes": ["The remaining notes are on the crystal's structure and ground state.", "Spin–orbit coupling takes the ground state's largest spin moment from 0.64 to 0.43 μB."]}, "run_times": {"this_property": ["Our DFT code, r²SCAN single point with Bader charges (5 atoms, 1,600 k-points, spin-polarised): 94 s on 4 vCPUs (AMD EPYC)."]}}